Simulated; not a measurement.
{"material": "anatase TiO₂ with 2 B for Ti and 1 O vacancy in 16 formula units, in the lowest arrangement found, stress-free", "wanted": "its permittivity, soft modes and gap, as a capacitor's dielectric", "series": ["anatase TiO₂ with 2 M for Ti and 1 O vacancy in 16 formula units, in the lowest arrangement found, stress-free: M changes", "anatase TiO₂ with n times 2 B for Ti and 1 O vacancy, in the lowest arrangement found, stress-free: the share changes"], "method": "Plane-wave PAW DFT in VASP 6.6.1 (a patched build, r10 and r13), at 0 K and without spin, in a neutral periodic cell, Ti₁₄B₂O₃₁. It has a cutoff of 600 eV, mostly the GW potentials, a correction for Pulay stress, and 4 k-points, moved a quarter of a step off Γ. The learned potential PET-MAD relaxed all 49 distinct arrangements of the added and missing atoms. It then searched for distortions from 222 shaken starts, and PBEsol relaxed its lowest 6 minima and went on from the lowest. The arrangements had two searches, of which the second and longer favoured symmetric ones, and replaced the first only if PBEsol put it 3 meV per formula unit lower. Each functional relaxed the atoms and the lattice itself, and went on downhill wherever a vibration at Γ was unstable, alone or with a strain, whose stiffness was taken from the learned potential. So only distortions with this cell's period were tried. PBEsol had put another form of the anatase cell, with 2.7% less volume, within 16 meV per formula unit of its own, so r²SCAN+rVV10 and the LDA then relaxed it too. That gave no minimum of this phase over 0.5 meV per formula unit below the one that each functional already had, which may be such a form itself. Force constants are by central differences: along all 138 directions in PBEsol, and along the soft and polar ones (24 in r²SCAN+rVV10 and 25 in the LDA) in the others, with PBEsol's between the rest. Optical permittivities and Born charges are by perturbation theory, which VASP doesn't have for meta-GGAs. So each permittivity that is labelled r²SCAN+rVV10 has that functional's structure and forces, but PBEsol's optical part and Born charges on that structure. For fields of 1 MV/cm, the atoms are relaxed at fixed strain under the field's forces on their zero-field Born charges, with the symmetry that the field leaves. Gaps are on a finer mesh through Γ. A hybrid's is for the r²SCAN+rVV10 structure, as PBEsol's gap there plus the hybrid's change from it on a coarse mesh. The dielectric-dependent hybrid is PBE0 with its share of exact exchange set to 1 over PBEsol's mean optical permittivity there.", "definitions": "Permittivities are relative and at fixed strain, for one domain with classical ions at 0 K, and have no part from moving walls, hopping defects or carriers. a, b and c are the conventional axes of the ideal anatase structure, as this cell deforms them. Where it shears them, values along a, b and c are along the three perpendicular directions that lie nearest to them. A mean is a third of the trace. A numerical range is for every force constant being 0.1 eV/Å² stiffer or softer, and a permittivity is given as over a value where a direction that carries a dipole is too flat to resolve. The permittivity between two fields is the change in electric displacement over the change in field, each applied to the relaxed cell. An axis's soft mode is the lowest transverse vibration that gives at least a tenth of the ions' permittivity along it, or else the one that gives most. Where several give about a tenth, a slight change in the forces can change which that is. A negative frequency is an imaginary one. A polar distortion is one that allows a polarisation which the ions on their ideal sites wouldn't, and may be only a dopant's off-centring. Shifts are from the nearest ideal sites, less the anions' mean shift. Their polarisation has no part from the electrons, and includes that of the atoms that move around a dopant or vacancy, which isn't ferroelectricity. Space groups hold within 0.012 Å, and coordinations are Hoppe's effective ones. A cell's framework is the bonds of the cations on Ti's sites, up to 1.3 times each one's mean length. The cell counts as its phase while it keeps most of the ideal framework's bonds, gains few others, and keeps roughly its shape, so it may be tilted, distorted, or rebuilt around a dopant.", "known_errors": ["Against measurements, where the first method is judged by marks that were set beforehand. In these checks alone, a cell with any polar distortion counts as having a 1/ε of 0, since none of the measured crystals is ferroelectric.", "1/ε of rutile, anatase, SnO₂ and GeO₂ at room temperature, in r²SCAN+rVV10, PBEsol and the LDA: 7 values are off by a mean 27%, 31% and 21%, or with signs −23%, −31% and −19% (mark 20%). That misses.", "1/ε of rutile, titanates and BaZrO₃ under 50 K, in r²SCAN+rVV10, PBEsol and the LDA: 6 values are off by a mean 32%, 49% and 31%, or with signs −27%, −49% and −2.7% (mark 20%). That misses.", "1/ε between undoped oxides or their axes, in r²SCAN+rVV10, PBEsol and the LDA: 20 changes are off by 23%, 24% and 26% of their mean size (mark 50%); the sign is right in 20, 20 and 20 of 20 (mark 80%). That passes. Scored again afterwards, with each polar cell's own permittivity: 20 changes are off by 24%, 26% and 26% of their mean size; the sign is right in 20, 19 and 20 of 20.", "1/ε with doping or alloying, in rutile, perovskites and MgO, where Al in rutile has only a sign, in r²SCAN+rVV10, PBEsol and the LDA: 7 changes are off by 132%, 122% and 136% of their mean size (mark 50%); the sign is right in 8, 5 and 7 of 10 (mark 80%). That misses. Scored again afterwards, with each polar cell's own permittivity: 7 changes are off by 62%, 72% and 63% of their mean size; the sign is right in 8, 6 and 7 of 10.", "SrTiO₃'s permittivity between ±1 MV/cm at room temperature, from a fit that is probably extrapolated, and which of two directions in rutile a field lowers more, in r²SCAN+rVV10, PBEsol and the LDA: 1 value is off by 39%, 54% and 17%, or with signs 39%, 54% and 17% (mark 30%); the sign is right in 1, 1 and 1 of 1 (mark 100%). That misses.", "Undoped oxides' soft modes at room temperature, in r²SCAN+rVV10, PBEsol and the LDA: 11 values are off by a mean 17%, 27% and 15%, or with signs −14%, −27% and −9% (mark 15%). That misses.", "Undoped oxides' lattice constants at room temperature, in r²SCAN+rVV10, PBEsol and the LDA: 12 values are off by a mean 0.2%, 0.3% and 1.2%, or with signs −0.2%, −0.3% and −1.2% (mark 0.5%). That passes.", "Undoped oxides' optical permittivity, which for the first method is PBEsol's on its structure, in r²SCAN+rVV10, PBEsol and the LDA: 7 values are off by a mean 15%, 16% and 15%, or with signs 15%, 16% and 15% (mark 10%). That misses.", "Undoped oxides' gaps, mostly optical ones, in HSE06, the dielectric-dependent hybrid, r²SCAN+rVV10, PBEsol and the LDA: 18 values are off by a mean 8%, 6%, 29%, 42% and 40%, or with signs −2.6%, 3.0%, −29%, −42% and −40% (mark 10%); 11 changes are off by 38%, 20%, 38%, 48% and 43% of their mean size (mark 50%); the sign is right in 10, 11, 10, 9 and 10 of 11 (mark 80%). That passes.", "A ferroelectric cell's permittivity is that of one frozen domain. So a dopant or strain that makes it more polar can lower it here, and yet raise it at room temperature, by bringing the Curie point nearer. No such permittivity has a check against measurements.", "A finer k-mesh moved a soft mode's force constant by up to 0.1 eV/Å² in rutile, anatase and SrTiO₃, which is about 3% of a permittivity of 100, and 30% of one of 1,000. Equivalent axes can differ by as much. Four cases were repeated whole on finer meshes, which moved their gaps by under 1%.", "In the first 63 repeats in Quantum ESPRESSO, with other potentials, PBEsol's 1/ε differed by a median 3%. Soft crystals differed more: KTaO₃'s permittivity was about 330 here and 2,500 there, and BaO's 109 and 75.", "A doped cell is one arrangement, and not an average over them. So the arrangement, and the cell's shape, can decide the sign of a change, and of a trend with the share.", "The learned potential slightly favours polar forms. Of the first 135 cells that were searched again from another seed, two ended lower, by 1 and 4 meV per formula unit. "], "static_permittivity_along_a_b_c": {"r²SCAN+rVV10": [38.7, 36.3, 22.2], "PBEsol": [41.4, 39.5, 23.5], "LDA": [36.2, 34.1, 21.6]}, "mean_static_permittivity": {"r²SCAN+rVV10": 32.4, "PBEsol": 34.8, "LDA": 30.7}, "optical_permittivity_along_a_b_c": {"PBEsol on the r²SCAN+rVV10 structure": [6.01, 5.69, 5.54], "PBEsol": [5.99, 5.67, 5.53], "LDA": [6.04, 5.73, 5.57]}, "along a (the most polarisable axis in PBEsol)": {"static_permittivity's_numerical_range": {"r²SCAN+rVV10": [38.2, 39.4], "PBEsol": [40.8, 42.2], "LDA": [35.7, 36.8]}, "permittivity_between_fields_of_±1_MV_per_cm": {"r²SCAN+rVV10": 38.7, "PBEsol": 41.3, "LDA": 36.0}, "polarisation_gained_in_each_field_uC_per_cm2": {"r²SCAN+rVV10": [3.34, 3.34], "PBEsol": [3.57, 3.57], "LDA": [3.1, 3.1]}, "energy_stored_in_each_field_J_per_cm3": {"r²SCAN+rVV10": [1.67, 1.67], "PBEsol": [1.78, 1.78], "LDA": [1.54, 1.54]}}, "soft_mode_along_a_b_c_per_cm": {"r²SCAN+rVV10": [272, 216, 316], "PBEsol": [261, 209, 305], "LDA": [287, 213, 318]}, "its_share_of_the_ions'_permittivity": {"r²SCAN+rVV10": [0.1, 0.22, 0.14], "PBEsol": [0.14, 0.26, 0.23], "LDA": [0.18, 0.23, 0.13]}, "the_cell's_lowest_and_highest_optical_vibration_per_cm": {"PBEsol": [62, 1321]}, "gap_eV": {"r²SCAN+rVV10": 2.65, "PBEsol": 2.26, "LDA": 2.22, "HSE06": 3.83, "dielectric-dependent hybrid": 3.86}, "dielectric-dependent_hybrid's_share_of_exact_exchange": 0.174, "space_group": {"r²SCAN+rVV10": "P-1", "PBEsol": "P-1", "LDA": "P-1"}, "a_b_c_A": {"r²SCAN+rVV10": [3.762, 3.798, 9.621], "PBEsol": [3.759, 3.796, 9.659], "LDA": [3.732, 3.763, 9.555]}, "angles_deg": {"r²SCAN+rVV10": [90.6, 89.1, 90.6], "PBEsol": [90.6, 89.0, 90.6], "LDA": [90.6, 89.1, 90.6]}, "volume_per_formula_unit_A3": {"r²SCAN+rVV10": 34.36, "PBEsol": 34.45, "LDA": 33.54}, "mean_polar_shift_of_Ti_along_a_b_c_A": {"r²SCAN+rVV10": [0.0, 0.0, 0.0], "PBEsol": [0.0, 0.0, 0.0], "LDA": [0.0, 0.0, 0.0]}, "what_explains_them_in_r²SCAN+rVV10": {"by_element": {"Ti": {"mean_bond_A": 1.931, "shortest_bond_A": 1.798, "coordination": 5.6, "largest_shift_A": 0.33, "mean_PBEsol_born_charge_along_a_b_c_e": [6.18, 5.78, 5.43]}, "B": {"mean_bond_A": 1.372, "shortest_bond_A": 1.35, "coordination": 3.0, "largest_shift_A": 1.17, "mean_PBEsol_born_charge_along_a_b_c_e": [2.78, 3.07, 2.23]}, "O": {"largest_shift_A": 1.2, "mean_PBEsol_born_charge_along_a_b_c_e": [-2.97, -2.81, -2.6]}}, "framework's_bonds": {"ideal": 93, "lost": 5, "new": 0}, "cations_on_the_sites_beside_each_anion_vacancy": ["B Ti Ti"], "valence_edge": {"over_the_mean_potential_at_the_oxygen_cores_eV": 122.37, "elements'_shares": {"O": 0.97}}, "conduction_edge": {"over_the_mean_potential_at_the_oxygen_cores_eV": 125.03, "elements'_shares": {"Ti": 0.97}}}, "changes": {"from": "anatase TiO₂, stress-free", "1000 over the mean static permittivity": {"r²SCAN+rVV10": 9.8, "PBEsol": 9.4, "LDA": 10.2, "methods_agree_on_the_sign": "yes"}, "the permittivity between fields of ±1 MV/cm along the most polarisable axis": {"r²SCAN+rVV10": -18.6, "PBEsol": -21.3, "LDA": -17.1, "methods_agree_on_the_sign": "yes"}, "the gap, in eV": {"r²SCAN+rVV10": 0.1, "PBEsol": 0.12, "LDA": 0.11, "HSE06": 0.14, "dielectric-dependent hybrid": 0.36, "methods_agree_on_the_sign": "yes"}}, "r²SCAN+rVV10_structure": {"cell_A": [[7.524, -0.042, 0.06], [-0.042, 7.595, -0.038], [0.075, -0.048, 9.62]], "fractional_positions": {"Ti": "0.0010 0.0019 0.9940; 0.2444 0.2460 0.4967; 0.9998 0.2520 0.2473; 0.2462 0.9981 0.7295; 0.9906 0.4962 0.0017; 0.0336 0.7552 0.2334; 0.2473 0.4873 0.7638; 0.4974 0.0127 0.9826; 0.7449 0.2480 0.4992; 0.5003 0.2540 0.2497; 0.7541 0.0038 0.7448; 0.4984 0.5019 0.0169; 0.7110 0.7448 0.5131; 0.7436 0.4981 0.7525", "B": "0.3388 0.6694 0.5648; 0.4059 0.8306 0.1817", "O": "0.0097 0.0044 0.1977; 0.2463 0.2536 0.7090; 0.9947 0.2646 0.4542; 0.2447 0.0032 0.9491; 0.2307 0.0146 0.5401; 0.9838 0.2494 0.0366; 0.2475 0.2523 0.2910; 0.0021 0.9900 0.7844; 0.0046 0.4991 0.2020; 0.2771 0.7407 0.6918; 0.2464 0.4934 0.9632; 0.2635 0.5062 0.5463; 0.9946 0.7511 0.0380; 0.2717 0.7613 0.2591; 0.9987 0.5072 0.7959; 0.4812 0.9938 0.2001; 0.7609 0.2506 0.7099; 0.4971 0.2477 0.4555; 0.7460 0.9928 0.9505; 0.7401 0.0009 0.5445; 0.4984 0.2464 0.0374; 0.7500 0.2354 0.2922; 0.4983 0.0066 0.7833; 0.5140 0.4854 0.2064; 0.7501 0.7489 0.7084; 0.4730 0.7387 0.4874; 0.7425 0.5100 0.9621; 0.7350 0.4956 0.5488; 0.4676 0.7593 0.0547; 0.8723 0.7500 0.3732; 0.5000 0.4968 0.7973"}}, "run_times": ["a search with the learned potential PET-MAD (47 atoms): 368 s on 16 vCPUs (AMD EPYC).", "a search with the learned potential PET-MAD (47 atoms): 372 s on 32 vCPUs (AMD EPYC).", "PBEsol relaxation in VASP, 7 runs (47 atoms): 238 to 611 s each on 32 vCPUs (AMD EPYC).", "PBEsol forces on displaced atoms in VASP, 6 runs (47 atoms): 1,264 to 2,274 s each on 32 vCPUs (AMD EPYC, Intel Xeon).", "r²SCAN+rVV10 relaxation in VASP, 3 runs (47 atoms): 639 to 1,457 s each on 32 vCPUs (AMD EPYC, Intel Xeon).", "PBEsol permittivity and Born charges by perturbation theory in VASP, 2 runs (47 atoms): 1,861 to 1,968 s each on 32 vCPUs (AMD EPYC).", "r²SCAN+rVV10 forces on displaced atoms in VASP, 4 runs (47 atoms): 1,264 to 1,863 s each on 32 vCPUs (AMD EPYC).", "LDA relaxation in VASP, 2 runs (47 atoms): 237 to 329 s each on 32 vCPUs (AMD EPYC).", "LDA forces on displaced atoms in VASP, 3 runs (47 atoms): 235 to 1,154 s each on 32 vCPUs (AMD EPYC, Intel Xeon).", "r²SCAN+rVV10 relaxation under constant forces in VASP (47 atoms): 1,336 s on 32 vCPUs (AMD EPYC).", "r²SCAN+rVV10 levels on a fine mesh in VASP (47 atoms): 2,275 s on 32 vCPUs (Intel Xeon).", "PBEsol relaxation under constant forces in VASP (47 atoms): 267 s on 32 vCPUs (AMD EPYC).", "PBEsol levels on a fine mesh in VASP, 2 runs (47 atoms): 899 to 917 s each on 32 vCPUs (AMD EPYC).", "LDA permittivity and Born charges by perturbation theory in VASP (47 atoms): 1,646 s on 32 vCPUs (Intel Xeon).", "LDA relaxation under constant forces in VASP (47 atoms): 203 s on 32 vCPUs (Intel Xeon).", "LDA levels on a fine mesh in VASP (47 atoms): 1,393 s on 32 vCPUs (AMD EPYC).", "HSE06 single point in VASP (47 atoms): 1,251 s on 32 vCPUs (AMD EPYC).", "dielectric-dependent hybrid single point in VASP (47 atoms): 1,070 s on 32 vCPUs (AMD EPYC)."]}